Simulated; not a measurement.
{"formula": "Ba2Au3Ge", "space_group": "Pmm2", "property": "Mössbauer parameters", "of": {"nucleus": "197Au"}, "method": {"name": "r²SCAN", "program": "dft", "known_error": "Those of linear gold(I) were 11 to 38% too small, and those of square-planar gold(III) up to 1.9 mm/s off, most of all where the measured one is near zero."}, "notes": ["Spin–orbit coupling is left out, which can move the gradients at and beside Au. In our tests it moved some heavy elements' by next to nothing, and Bi's in Bi₂Se₃ by over half.", "Where the asymmetry is near 1, the signs and Vzz's axis say little.", "The line was fitted to shifts from −1.47 to +2.45 mm/s, so one outside that range may be further off."], "structure": {"cell": {"a": 4.442, "b": 4.698, "c": 8.107}, "sites": [["Ba", "1a", 0, 0, 0], ["Ba", "1b", 0, 0.5, 0.4883], ["Au", "1c", 0.5, 0, 0.3318], ["Au", "1c", 0.5, 0, 0.6848], ["Au", "1d", 0.5, 0.5, 0.1352], ["Ge", "1d", 0.5, 0.5, 0.81]], "relaxed_in": "r²SCAN", "starting_structure": "a calculated one from the Alexandria database"}, "values": {"sites": {"Au1": {"isomer_shift_mm_per_s": null, "quadrupole_splitting_mm_per_s": 4.01, "Vzz_1e21_V_per_m2": 37.3, "asymmetry": 0.29, "Vzz_axis": "along a"}, "Au2": {"isomer_shift_mm_per_s": null, "quadrupole_splitting_mm_per_s": -5.03, "Vzz_1e21_V_per_m2": -42.7, "asymmetry": 0.84, "Vzz_axis": "along b"}, "Au3": {"isomer_shift_mm_per_s": null, "quadrupole_splitting_mm_per_s": 4.56, "Vzz_1e21_V_per_m2": 38.4, "asymmetry": 0.87, "Vzz_axis": "along a"}}}, "ground_state": {"method": "r²SCAN", "program": "dft", "energy_above_hull_meV_per_atom": 46, "magnetic_order": "none"}, "notes_on_the_results": {"notes": ["The parameters are for atoms at rest. Velocities are for the γ ray of 77.3 keV. The splitting has the sign of eQVzz, for the ground level's tabulated quadrupole moment Q of +547 mb (Stone, IAEA, INDC(NDS)-0833, 2021). A site's number counts its element's sites in the structure's order.", "At Au1 the isomer shift comes out as +5.40 mm/s.", "At Au2 the isomer shift comes out as +4.47 mm/s.", "At Au3 the isomer shift comes out as +5.34 mm/s.", "By Löwdin's projections in the DFT code, Au1's d orbitals hold 9.74 electrons, and dxy + dx²−y² − (dxz + dyz)/2 − dz² is +0.01, with z along the axis of Vzz; Au2's d orbitals hold 9.65 electrons, and dxy + dx²−y² − (dxz + dyz)/2 − dz² is +0.09, with z along the axis of Vzz; Au3's d orbitals hold 9.70 electrons, and dxy + dx²−y² − (dxz + dyz)/2 − dz² is −0.02, with z along the axis of Vzz. These counts move charge from anions to cations, so they compare only between sites with like neighbours, and to about 0.03 electron. A positive imbalance makes Vzz more positive, but uneven p orbitals, which aren't counted, often outweigh it.", "The isomer shift is against a source in Pt, from the density at the nucleus by a straight line that is fitted to the measured shifts of 12 sites. It misses those by nearly a fifth of their range, so the shift isn't given as a value."]}, "run_times": {"this_property": ["r²SCAN single point with electric field gradients (6 atoms, 2,366 k-points): 97 s on 4 vCPUs (Intel Xeon).", "r²SCAN single point with electric field gradients on a coarser k-mesh as a check (6 atoms, 1,100 k-points): 30 s on 4 vCPUs (Intel Xeon).", "r²SCAN single point (6 atoms, 540 k-points): 46 s on 4 vCPUs (AMD EPYC).", "Together these used 12 vCPU-minutes."]}}